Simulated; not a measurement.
{"formula": "NiIr2", "space_group": "Pnma", "property": "a calculation that gave no result", "of": {"calculation": "magnetocrystalline anisotropy", "settings": {"functional": "r2SCAN", "self-consistent": false}}, "method": {"name": "magnetocrystalline anisotropy, for the crystal as relaxed in r²SCAN", "program": "dft"}, "notes": ["The remaining notes are on the crystal's structure and ground state.", "r²SCAN can give a metal moments that are too large, or that the real one lacks, and can choose the wrong order."], "caution": "The crystal's structure or ground state is in some doubt; see the notes after the results.", "structure": {"cell": {"a": 5.308, "b": 3.751, "c": 7.936}, "sites": [["Ni", "4c", 0.1247, 0.25, 0.0857], ["Ir", "4c", 0.1217, 0.25, 0.7491], ["Ir", "4c", 0.1336, 0.25, 0.4194]], "relaxed_in": "r²SCAN", "starting_structure": "a calculated one from the Alexandria database"}, "ground_state": {"method": "r²SCAN", "program": "dft", "energy_above_hull_meV_per_atom": 71, "magnetic_order": "ferromagnetic", "kind_of_order_is_decided_in_this_method": false}, "notes_on_the_results": {"notes": ["The anisotropy is not settled, since the finest k-mesh gives K = 0.42 MJ/m³, but only to within about 0.48. Spin–orbit coupling is added to the collinear state by second variation. In r²SCAN the spin moments within atomic spheres are Ni 0.62, Ir1 0.30, Ir2 0.24 μB. The net spin moment gives μ₀M = 0.33 T. The finest k-mesh has 6,912 points, with 95 empty bands and a smearing of 0.1 eV.", "The remaining notes are on the crystal's structure and ground state.", "Another structure of this formula, one from Alexandria in space group Immm, lies 63 meV per atom below the crystal.", "The magnetic order is undecided, since the lowest states are too close to rank with confidence."]}, "run_times": {"this_calculation": ["r²SCAN single point with force-theorem magnetic anisotropy, 3 runs (12 atoms, 256 k-points, spin-polarised): from 2.0 min to 13 min (6,912-point k-mesh for the non-self-consistent bands) on 16 vCPUs (Intel Xeon), summing to 21 min.", "pymatgen, Ewald sums of magnetic dipoles: 1 s on 4 vCPUs (AMD EPYC).", "Together these used 5.6 vCPU-hours."]}}